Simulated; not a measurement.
{"formula": "NaAlSe2", "space_group": "C2/c", "property": "electric field gradients and quadrupole couplings", "method": {"name": "r²SCAN", "program": "dft", "known_error": "In our tests on 74 crystals, 83 quadrupole couplings of various elements lay typically 10% from the measured ones, and within 25% four times in five, though small ones can be far off."}, "notes": ["The gradients are for atoms at rest. Vzz is the tensor's principal value of largest size. A coupling is the size of eQVzz/h, for the isotope's tabulated quadrupole moment Q (Stone, IAEA, INDC(NDS)-0833, 2021). A site's number counts its element's sites in the structure's order.", "The remaining notes are on the crystal's structure and ground state.", "The gap in r²SCAN is typically 20 to 30% too narrow, by our tests."], "caution": "Some of these results are doubtful; see the notes after them.", "values": {"sites": {"Na1": {"Vzz_1e21_V_per_m2": 0.45, "asymmetry": 0.32, "isotope": "23Na", "quadrupole_coupling_size_MHz": 1.13, "highest_NQR_line_MHz": 0.573}, "Na2": {"Vzz_1e21_V_per_m2": -0.24, "asymmetry": 0.89, "isotope": "23Na", "quadrupole_coupling_size_MHz": 0.615, "highest_NQR_line_MHz": 0.346}, "Al1": {"Vzz_1e21_V_per_m2": 0.49, "asymmetry": 0.35, "Vzz_axis": "at 70° to its shortest bond (to Se)", "isotope": "27Al", "quadrupole_coupling_size_MHz": 1.72, "highest_NQR_line_MHz": 0.504}, "Al2": {"Vzz_1e21_V_per_m2": 0.38, "asymmetry": 0.51, "Vzz_axis": "at 76° to its shortest bond (to Se)", "isotope": "27Al", "quadrupole_coupling_size_MHz": 1.36, "highest_NQR_line_MHz": 0.39}, "Se1": {"Vzz_1e21_V_per_m2": -13.7, "asymmetry": 0.72}, "Se2": {"Vzz_1e21_V_per_m2": -15.1, "asymmetry": 0.64}, "Se3": {"Vzz_1e21_V_per_m2": -19.4, "asymmetry": 0.43}, "Se4": {"Vzz_1e21_V_per_m2": -17.7, "asymmetry": 0.64}, "Se5": {"Vzz_1e21_V_per_m2": -14.2, "asymmetry": 0.71}}}, "structure": {"cell": {"a": 10.816, "b": 10.695, "c": 14.115, "beta": 101.3}, "sites": [["Na", "8f", 0.0627, 0.2143, 0.383], ["Na", "8f", 0.2245, 0.4359, 0.1267], ["Al", "8f", 0.096, 0.1832, 0.652], ["Al", "8f", 0.148, 0.4309, 0.8506], ["Se", "4e", 0, 0.4369, 0.25], ["Se", "4e", 0, 0.9548, 0.25], ["Se", "8f", 0.0557, 0.3034, 0.9558], ["Se", "8f", 0.207, 0.0673, 0.5495], ["Se", "8f", 0.2455, 0.193, 0.2483]], "relaxed_in": "r²SCAN", "starting_structure": "a measured one from the Crystallography Open Database"}, "ground_state": {"method": "r²SCAN", "program": "dft", "energy_above_hull_meV_per_atom": 0, "magnetic_order": "none"}, "notes_on_the_results": {"notes": ["By Löwdin's projections, Al1's p orbital along the axis of Vzz holds 0.53 electrons, and the two across it 0.58 each on average; Al2's p orbital along the axis of Vzz holds 0.54 electrons, and the two across it 0.58 each on average. These counts move charge from anions to cations, so they compare only between sites with like neighbours, and to about 0.03 electron. In our tests an imbalance of under 0.2 electron followed the gradient poorly.", "Where the asymmetry is near 1, Vzz's sign and axis say little.", "The remaining notes are on the crystal's structure and ground state.", "The crystal's relaxation moved far from the starting structure."]}, "run_times": {"this_property": ["r²SCAN single point with electric field gradients (32 atoms, 50 k-points): 18 s on 16 vCPUs (AMD EPYC).", "r²SCAN single point (32 atoms, 50 k-points): 29 s on 16 vCPUs (AMD EPYC).", "Together these used 13 vCPU-minutes."]}}